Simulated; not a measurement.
{"formula": "Sr2NI", "space_group": "P6_3/mmc", "property": "orbital make-up of the electronic states", "method": {"name": "r²SCAN+rVV10, with Löwdin's projections of the states", "program": "our DFT code", "known_error": "In our tests on 61 crystals, our DFT code and VASP agreed within 0.05 eV on a centre and 1 point on a share nine times in ten, but another choice of orbitals often changes a share by 10 to 60% of itself, and typically moves a centre by 0.1 eV, or by 0.3 for an early metal's d and 0.7 for a metal's p."}, "notes": ["Our DFT code projects the states on free atoms' orbitals, made orthogonal by Löwdin's method, and our own script averages over energy, so counts and shares are approximate.", "A shell's centre is the mean energy of the middle 80% of its filled states, over all its element's atoms, and its marks are the means around their 10% and 90% points. Its count includes its share of the bonds, so a formally empty shell has one too.", "What a shell has below the lowest energy that is counted, as in the 2s bands of N, O and F, is left out, so its count can be short.", "Energies are from the valence-band top, and states are counted down to −12 eV. A shell may have gaps between its marks, so its centre is a mean and needn't be a level. Weight in a distant band can pull a mark far out, and the centre too.", "The shares of the highest filled and the lowest empty state are means over any states that are degenerate with them. Those within 0.3 eV can differ, since a flatter band nearby can outweigh that state.", "The rest of the states lies in shells that aren't named, such as most elements' outer s, or in no orbital, as between the atoms. Most metals' empty p shells aren't projected on, so their neighbours' counts and shares take in part of that weight.", "The empty d shell of Sr is projected on for the shares, and not for the counts.", "The d shell of Sr is wide enough to take in part of the neighbours' states, so its weight in the filled states can be too high.", "These states are calculated without spin–orbit coupling, which would split I 5p.", "The remaining notes are on the crystal's structure and ground state.", "The gap in r²SCAN+rVV10 is typically 20 to 30% too narrow, by our tests."], "structure": {"cell": {"a": 3.994, "c": 15.401}, "sites": [["Sr", "4f", "1/3", "2/3", 0.5851], ["N", "2a", 0, 0, 0], ["I", "2c", "1/3", "2/3", 0.25]], "relaxed_in": "r²SCAN+rVV10", "starting_structure": "a calculated one from the Open Quantum Materials Database"}, "values": {"filled_shells": {"N 2p": {"electrons_per_atom": 4.8, "centre_eV": -0.33, "lower_mark_eV": -0.8, "upper_mark_eV": 0.0}, "I 5p": {"electrons_per_atom": 5.7, "centre_eV": -3.33, "lower_mark_eV": -4.3, "upper_mark_eV": -2.0}}, "shares_within_0.3_eV_of_the_valence_band_top_percent": {"N 2p": 75, "Sr 4d": 19, "I 5p": 1, "the rest": 5}, "shares_within_0.3_eV_of_the_conduction_band_bottom_percent": {"Sr 4d": 89, "I 5p": 1, "N 2p": 1, "the rest": 10}, "shares_of_the_highest_filled_state_percent": {"N 2p": 76, "Sr 4d": 20, "I 5p": 1, "the rest": 3}, "shares_of_the_lowest_empty_state_percent": {"Sr 4d": 93, "the rest": 7}}, "ground_state": {"method": "r²SCAN+rVV10", "program": "our DFT code", "energy_above_hull_meV_per_atom": 0, "magnetic_order": "none"}, "run_times": {"this_property": ["Our DFT code, r²SCAN+rVV10 single point with density of states, 2 runs (8 atoms, 147 k-points, 1,024-point k-mesh for the density of states): 12 to 13 s each on 16 vCPUs (Intel Xeon).", "Of these, the runs added for the analysis of the shells (methods run: r²SCAN+rVV10) used 3.5 vCPU-minutes.", "Of these, the runs added for the analysis of the band edges (methods run: r²SCAN+rVV10) used 3.2 vCPU-minutes.", "A calculation may also rest on runs that weren't added for it."]}}